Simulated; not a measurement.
{"formula": "CaLa3Ir2", "space_group": "Ibam", "property": "plasma frequency and Fermi velocity", "method": {"name": "r²SCAN", "program": "Our DFT code and BoltzTraP2 26.3.1", "known_error": "In our tests on 28 metals, its plasma frequencies missed the measured ones by 13% in the median and were mostly too high, most of all in the magnets Fe and FeSn, at 1.7 and 2.6 times the measured."}, "notes": ["BoltzTraP2 interpolated the bands from 724 irreducible k-points. The sums over the Fermi surface are at 300 K, without spin–orbit coupling. The plasma frequency is Drude's, unscreened. All electrons are taken to have one mean free path λ, which isn't calculated. Correlations that make electrons heavier are left out."], "values": {"plasma_frequency_eV": 2.45, "rms_fermi_velocity_1e5_m_per_s": 3.34, "resistivity_times_mean_free_path_1e-16_ohm_m2": 29.1, "lowest_plasma_frequency_eV": 2.07, "highest_plasma_frequency_eV": 2.9, "resistivity_times_mean_free_path_along_best_axis_1e-16_ohm_m2": 22.5, "resistivity_times_mean_free_path_along_worst_axis_1e-16_ohm_m2": 38.9}, "structure": {"cell": {"a": 7.022, "b": 13.975, "c": 7.34}, "sites": [["Ca", "4c", 0, 0, 0], ["La", "4b", 0.5, 0, 0.25], ["La", "8g", 0, 0.235, 0.25], ["Ir", "8j", 0.2093, 0.3605, 0]], "relaxed_in": "r²SCAN", "starting_structure": "a calculated one from the Alexandria database"}, "ground_state": {"method": "r²SCAN", "program": "our DFT code", "energy_above_hull_meV_per_atom": 7, "magnetic_order": "none"}, "repeats": [{"of": "a sum over the Fermi surface", "report": ["Fermi surface at 300 K, on the structure that our DFT code relaxed, by BoltzTraP2 on VASP's bands in r²SCAN without spin–orbit coupling.", "The plasma frequency is 2.90 eV along c, 2.30 along a and 2.07 along b, with a root mean square of 2.45. The root-mean-square velocity is 3.34 × 10⁵ m/s. On its own k-mesh and at 300 K, this sum has 0.62 states per eV and atom at the Fermi level.", "With one mean free path for all electrons, the resistivity times that path is 22.6 × 10⁻¹⁶ Ω m² along c, 30.4 along a and 38.9 along b, with a harmonic mean of 29.2.", "Each run chooses its own uniform k-mesh, which here has 4,800 points, so part of any difference from another run may be the mesh's."], "run_times": {"this_calculation": ["BoltzTraP2, band interpolation and Boltzmann transport, 4 runs (12 atoms, 7 bands): from 3 s (110 irreducible k-points) to 5 s (724 irreducible k-points) on 4 vCPUs, summing to 16 s."]}}], "notes_on_the_results": {"notes": ["The plasma frequency is 2.90 eV along c, 2.30 along a and 2.07 along b, with a root mean square of 2.45. On their own k-mesh, these sums have 0.62 states per eV and atom at the Fermi level.", "The resistivity times λ is 22.5 × 10⁻¹⁶ Ω m² along c, 30.3 along a and 38.9 along b, with a harmonic mean of 29.1."]}, "run_times": {"this_property": ["Our DFT code, r²SCAN single point with band energies, 7 runs (12 atoms, 128 k-points): from 16 s (bands at 48 k-points) to 62 s (bands at 320 k-points) on 16 vCPUs (AMD EPYC), summing to 4.9 min.", "BoltzTraP2, band interpolation and Boltzmann transport, 4 runs (12 atoms, 8 bands): from 2 s (48 irreducible k-points) to 4 s (724 irreducible k-points) on 4 vCPUs (AMD EPYC), summing to 11 s.", "Together these used 79 vCPU-minutes."]}}